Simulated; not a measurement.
{"formula": "Cs3Sn2Br4Cl3", "space_group": "Immm", "property": "Mössbauer parameters", "of": {"nucleus": "119Sn"}, "method": {"name": "r²SCAN+rVV10", "program": "dft", "known_error": "In our tests its isomer shifts missed 27 measured ones by 0.12 mm/s on average, and its splittings were typically a quarter off, and too large for tin(II)."}, "notes": ["The parameters are for atoms at rest. Velocities are for the γ ray of 23.87 keV. The splitting has the sign of eQVzz, for the excited level's tabulated quadrupole moment Q of −132 mb (Stone, IAEA, INDC(NDS)-0833, 2021).", "The isomer shift is against CaSnO₃ or SnO₂, from the density at the nucleus by a straight line that is fitted to the measured shifts of 27 sites. How well it ranks similar crystals hasn't been tested.", "Spin–orbit coupling is left out, which can move the gradients at and beside Sn. In our tests it moved some heavy elements' by next to nothing, and Bi's in Bi₂Se₃ by over half.", "The remaining notes are on the crystal's structure and ground state.", "With spin–orbit coupling a gap in r²SCAN+rVV10 is usually too narrow, so it needn't be nearer the real one than the gap without."], "caution": "The crystal's structure or ground state is in some doubt; see the notes after the results.", "values": {"sites": {"Sn": {"isomer_shift_mm_per_s": 4.14, "quadrupole_splitting_mm_per_s": -0.16, "Vzz_1e21_V_per_m2": 1.75, "asymmetry": 0.75, "Vzz_axis": "along a (towards a neighbouring Cl)"}}}, "structure": {"cell": {"a": 5.521, "b": 5.759, "c": 28.812}, "sites": [["Cs", "2a", 0, 0, 0], ["Cs", "4i", 0, 0, 0.1785], ["Sn", "4i", 0, 0, 0.4031], ["Br", "4i", 0, 0, 0.3016], ["Br", "4j", 0.5, 0, 0.0916], ["Cl", "2c", 0.5, 0.5, 0], ["Cl", "4j", 0.5, 0, 0.4057]], "relaxed_in": "r²SCAN+rVV10", "starting_structure": "a calculated one from the Alexandria database"}, "ground_state": {"method": "r²SCAN+rVV10", "program": "dft", "energy_above_hull_meV_per_atom": 16, "magnetic_order": "none"}, "notes_on_the_results": {"notes": ["By Löwdin's projections, Sn's valence shell holds 1.90 s and 1.47 p electrons, of which the p orbital along the axis of Vzz holds 0.47 electrons, and the two across it 0.50 each on average. These counts move charge from anions to cations, so they compare only between sites with like neighbours, and to about 0.03 electron. In our tests an imbalance of under 0.2 electron followed the gradient poorly. In a few test crystals an s electron was worth about +3.6 mm/s of shift, and a p electron −0.4.", "The remaining notes are on the crystal's structure and ground state.", "The crystal's relaxation began in space group Imm2 with 12 atoms in the primitive cell, and ended within 0.03 Å of the higher symmetry of space group Immm.", "At its size, the gap in r²SCAN+rVV10 is typically 20 to 40% too narrow, by our tests, and can be under half the real one."]}, "run_times": {"this_property": ["r²SCAN+rVV10 single point with electric field gradients (12 atoms, 96 k-points): 62 s on 4 vCPUs (Intel Xeon).", "r²SCAN+rVV10 single point (12 atoms, 96 k-points): 68 s on 4 vCPUs (Intel Xeon).", "Together these used 8.7 vCPU-minutes."]}}